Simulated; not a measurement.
{"formula": "Hf2Cr2Si2C", "space_group": "C2/m", "property": "plasma frequency and Fermi velocity", "method": {"name": "r²SCAN", "program": "The DFT code and BoltzTraP2 26.3.1", "known_error": "In our tests on 28 metals, its plasma frequencies missed the measured ones by 13% in the median and were mostly too high, most of all in the magnets Fe and FeSn, at 1.7 and 2.6 times the measured."}, "notes": ["BoltzTraP2 interpolated the bands from 580 irreducible k-points. The sums over the Fermi surface are at 300 K, without spin–orbit coupling. The plasma frequency is Drude's, unscreened. All electrons are taken to have one mean free path λ, which isn't calculated. Correlations that make electrons heavier are left out.", "These are the figures of the magnetic order that is given, and can change much with that order.", "The remaining notes are on the crystal's structure and ground state.", "r²SCAN puts the magnetic metals Cr, Fe and Co too low in energy beside many of their compounds, so one that has been made can seem unstable, most of all where that element is among its competing phases.", "r²SCAN can give a metal moments that are too large, or that the real one lacks, and can choose the wrong order."], "structure": {"cell": {"a": 10.219, "b": 3.577, "c": 6.506, "beta": 124.43}, "sites": [["Hf", "4i", 0.4315, 0, 0.7098], ["Cr", "4i", 0.2091, 0, 0.0881], ["Si", "4i", 0.1382, 0, 0.6622], ["C", "2a", 0, 0, 0]], "relaxed_in": "r²SCAN", "starting_structure": "a calculated one from the Alexandria database"}, "values": {"plasma_frequency_eV": 3.1, "rms_fermi_velocity_1e5_m_per_s": 2.97, "resistivity_times_mean_free_path_1e-16_ohm_m2": 16.3, "lowest_plasma_frequency_eV": 2.68, "highest_plasma_frequency_eV": 3.3, "resistivity_times_mean_free_path_along_best_axis_1e-16_ohm_m2": 14.1, "resistivity_times_mean_free_path_along_worst_axis_1e-16_ohm_m2": 21.5}, "ground_state": {"method": "r²SCAN", "program": "dft", "energy_above_hull_meV_per_atom": 125, "magnetic_order": "antiferromagnetic"}, "notes_on_the_results": {"notes": ["The plasma frequency is 3.30 eV at 8° from a, 3.29 along b and 2.68 at 8° from the normal to the ab plane, with a root mean square of 3.10. On their own k-mesh, these sums have 0.59 states per eV and atom at the Fermi level.", "The resistivity times λ is 14.1 × 10⁻¹⁶ Ω m² at 12° from a, 15.0 along b and 21.5 at 12° from the normal to the ab plane, with a harmonic mean of 16.3."]}, "run_times": {"this_property": ["r²SCAN single point with band energies, 3 runs (7 atoms, 980 k-points, spin-polarised): from 55 s (bands at 320 k-points) to 77 s (bands at 205 k-points) on 16 vCPUs (Intel Xeon), summing to 3.2 min.", "BoltzTraP2, band interpolation and Boltzmann transport, 2 runs (7 atoms, 6 bands): 3 s (205 irreducible k-points) and 3 s (580 irreducible k-points) on 4 vCPUs (AMD EPYC).", "Together these used 52 vCPU-minutes."]}}